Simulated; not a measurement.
{"formula": "LuNi4Cd", "space_group": "F-43m", "property": "surface energy and work function", "of": {"face": "(1 1 0)", "terminations": ["LuNi2Cd, with 2 Ni at 1.22 Å beneath it as cut", "2 Ni, with LuNi2Cd at 1.22 Å beneath it as cut"]}, "method": {"name": "r²SCAN on a slab", "program": "dft", "known_error": "In our r²SCAN tests, work functions were 0.2 eV too low on average and up to 0.7 (37 faces of 16 crystals), and five elements' mean surface energies within 21% of measurement; compounds' are untested."}, "notes": ["The slab has no spin, so any moment that Ni would take up at the face is left out.", "The surface stress is rough: in our test on one face of a metal, it went from 0.8 to 1.9 N/m with the mesh and the thickness.", "The cut breaks 20.8 Lu–Ni (2.86 Å), 20.8 Ni–Cd (2.86 Å), 17.8 Ni–Ni (2.42 to 2.46 Å) and 5.9 Lu–Cd (2.99 Å) bonds per nm², for the two new faces together.", "The slab's two sides differ, so its energy and stress are their means, and any pair of numbers is in the order of the terminations.", "The slab is bare and stoichiometric. A learned potential (PET-OMat) chose its cut and starting positions, from which r²SCAN relaxed it, with its middle held. A reconstruction may have been missed, and no other thickness was tried."], "caution": "The crystal's structure or ground state is in some doubt; see the notes after the results.", "values": {"mean_surface_energy_J_per_m2": 2.01, "work_function_eV": [3.84, 4.11], "mean_tensile_surface_stress_averaged_over_directions_N_per_m": 1.4, "outer_atoms_move_out_from_slab_middle_A": [{"Cd": 0.03, "Lu": -0.06, "Ni": -0.17}, {"Ni": -0.19}]}, "structure": {"cell": {"a": 6.901}, "sites": [["Lu", "4a", 0, 0, 0], ["Ni", "16e", 0.6242, 0.6242, 0.6242], ["Cd", "4c", 0.25, 0.25, 0.25]], "relaxed_in": "r²SCAN", "starting_structure": "a calculated one from the Materials Project", "slab": {"atoms": 30, "thickness_A": 12.2, "surface_cell": {"a": 4.88, "b": 6.9, "gamma": 90.0}}}, "ground_state": {"method": "r²SCAN", "program": "dft", "energy_above_hull_meV_per_atom": 0, "magnetic_order": "none", "kind_of_order_is_decided_in_this_method": false}, "notes_on_the_results": {"notes": ["Another cut of this face gives 2.0 J/m².", "The remaining notes are on the crystal's structure and ground state.", "A rougher run with a net moment of 1 μB held in the primitive cell lay 6.2 meV per atom lower, so a state with moments probably lies lower."]}, "run_times": {"this_property": ["The learned potential PET-OMat, first guess at the structure, which DFT may not use (6 atoms): 13 s on 4 vCPUs (AMD EPYC).", "The learned potential PET-OMat, screening and relaxations of candidate slabs, 3 runs (at most 96 atoms): from 29 s (1 face) to 3.2 min (7 faces) on 16 vCPUs, summing to 4.2 min.", "r²SCAN relaxation in a fixed cell, 8 runs (cell with vacuum, 4 steps): from 17 s (18 atoms, 64 k-points) to 2.6 min (60 atoms, 24 k-points) on 16 vCPUs, summing to 11 min.", "r²SCAN single point, 11 runs: from 21 s (18 atoms, 144 k-points, cell with vacuum) to 4.3 min (60 atoms, 48 k-points, cell with vacuum) on 16 vCPUs, summing to 19 min.", "r²SCAN single point, 3 runs (6 atoms): from 70 s (2,448 k-points) to 2.1 min (2,592 k-points) on 4 vCPUs (AMD EPYC), summing to 4.7 min.", "Together these used 9.5 vCPU-hours.", "These runs were for 8 cuts of its faces together."]}}